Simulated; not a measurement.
{"property": "core-level binding energies and their shifts (XPS)", "surface": "bare Co(0001)", "species": "PCl3 (phosphorus trichloride), after a reaction on the surface. It is split into P (bonded to the surface's Co) and 3 × Cl (bonded to the surface's Co). Within the adsorbate 3 P–Cl bonds opened.", "structure_from": "r²SCAN+rVV10 in our DFT code relaxed it, after a search with a learned potential. That search was for the whole adsorbate and met this product on the way, so other products may lie lower, and the barrier to it wasn't calculated. In that functional it lies at -5.84 eV from the clean slab and the free adsorbate.", "series": ["Core levels of the products of the adsorption of the compounds MCl3 on bare Co(0001), changing the central atom M", "Core levels of the products of the adsorption of PCl3 on the close-packed faces of bare metals, changing the metal", "Core levels of the products of the adsorption of PCl3 on the metals, nitrides and oxides that meet in selective deposition, changing the surface"], "slab": "The slab was cut from the bulk crystal, with 4 atomic layers. The lowest 2 are held at the bulk's places. Here its cell has 64 Co, P and 3 Cl in all, on 0.84 nm², which makes 1.19 of the added species per nm².", "definition": "A binding energy is the energy that takes one electron out of that atom's core shell, with the other electrons relaxed and the nuclei held, as in the main line of an X-ray photoelectron spectrum (XPS). It counts from the Fermi level. For a shift from a gas, the clean face's work function is added. A shift is this line less the other, so that a positive one is a higher binding energy. Its initial-state part is the change in the depth of the shell's Kohn–Sham level without a hole, and its final-state part is the rest, which is negative where the hole is better screened. Satellites, multiplets and vibrations are left out.", "method": "Plane-wave PAW DFT in VASP 6.6.1, in r²SCAN, RPBE and PBEsol, all on that one structure, with a cutoff of 450 eV, real-space projectors, Gaussian smearing of 0.15 eV, a shifted 3×3 mesh, and the Coulomb kernel cut off across the vacuum. The PAW files are Co, P_GW and Cl_GW. Each energy is the difference of two self-consistent total energies, with and without the hole (ΔSCF). The hole is spherical and has no spin, and the rest of the core is frozen. The runs are spin-polarised, with a free moment. The electron goes to the Fermi level. Our own classical correction, for a charge and its mirror image with the calculated dipole, takes out the repulsion of the hole's periodic images. Charges are Bader's, from critic2, and count the hole's own. They're only a rough guide to a shift, since a hole makes its atom's basin swell, and the border between two atoms of one element moves easily. So a species' gain of Bader electrons overstates what the hole draws from the slab, most of all where its atom is bonded to the surface. A bond here is a distance within about 0.4 Å of the sum of two covalent radii.", "scale": "The calculation gives only differences, so each functional is made to match one measured line of each element, which no shift depends on: P 2p3/2 at 137.04 eV in PH3 gas (our estimate from the 136.87 eV of Perry et al., 1974, on a later calibration); Cl 2p3/2 at 207.39 eV in HCl gas (as given by Beach, 1985); Co 2p3/2 at 778.06 eV from the Fermi level in CoTe₂ (as given by Shelke et al., 2025).", "known_errors": "Our lab check was on faces of metals, clean and with atoms or small molecules. r²SCAN missed 19 measured shifts of the substrate's own top atoms by 0.07 eV on average, or 20% of their mean size (RPBE by 0.06 eV and PBEsol by 0.06 eV), and by 0.1 at most, and had the right sign in 15 of the 15 of 0.2 eV or more. It missed 34 binding energies by 0.20 eV on average, or 0.05% (RPBE by 0.26 eV and PBEsol by 0.27 eV), and by 0.7 at most. In a change of those from one species or surface to another it missed by 0.29 eV, or 23% of the changes' mean size. That met our own marks. It had no case like this one, with such a species on this sort of substrate, so these values' errors may be larger. The scale of Co is set in a metallic crystal, and carries over to other materials less well. On such scales r²SCAN's binding energies of gases were off from measurements by -0.1 to +0.1 eV for Sn, -1.2 to -0.3 eV for Ti, -1.1 to -0.3 eV for Cr, +0.3 to +0.4 eV for Fe and +0.2 to +0.9 eV for Co (at most 0.3%), and no other element was tested. A distance between such a line and another element's has that error too, and shifts between like compounds should be surer. On the molecules by which we chose the PAW files, r²SCAN's shifts differed on average from those of all-electron PySCF, whose whole core relaxes, by 0.25 eV for P (7%; 6 molecules; 0.10 eV in the final-state part alone), 0.09 eV for Cl (3%; 7 molecules; 0.03 eV in the final-state part alone) and 0.04 eV for Co (5%; 2 molecules; 0.17 eV in the final-state part alone). In tests on Al, Cu or Ru, a line moved by 0.02 eV on average and 0.07 at most with the holes twice as far apart, at the same coverage (6 holes, in PBEsol); by 0.01 eV on average and 0.02 at most with a finer k-mesh (6 holes, in PBEsol); by 0.04 eV on average and 0.14 at most with a cutoff of 600 eV and exact projectors (6 holes, in r²SCAN). At the top of a tall species the holes' distance moved one by 0.11 eV. No thicker slab of a metal was tested. No shift of a surface species from a free molecule was checked against measurements, and such a one also has the error of the face's vacuum level. The lines are for this coverage, and include the field of the species in the other cells. In three PBEsol tests outside metals, a quarter of the coverage moved a line by 0.14 to 0.37 eV, or 14 to 27% of the species' change to the vacuum level. A line also depends on its structure: bonds 0.02 Å shorter moved one molecule's Hf 4f by 0.22 eV.", "substrate": {"about": "Its own lines are of a hole in a supercell of 36 atoms of the bulk crystal, at the slab's calculated lattice. The scales' crystals have lattices of their own, so even a pure metal's line can differ a little from the one that sets its scale.", "binding_energy_eV": {"Co 2p3/2": {"r²SCAN": 778.42, "RPBE": 778.29, "PBEsol": 778.35}}, "clean_face's_work_function_eV": {"r²SCAN": 5.01, "RPBE": 4.78, "PBEsol": 5.1}, "work_function_with_the_species_in_r²SCAN_eV": 5.23}, "lines": [{"line": "P 2p3/2", "atom": "P1", "which_is": "P, bonded to 3 Co of the surface", "atoms_like_it_with_itself": 1, "bond_lengths_ang": {"surface Co": [2.17, 2.17, 2.25]}, "height_over_the_clean_face's_outermost_heavy_atom_ang": 1.7, "binding_energy_eV": {"r²SCAN": 127.83, "RPBE": 128.02, "PBEsol": 128.19}, "shifts": [{"from": "free PCl3's P bonded to 3 Cl", "eV": {"r²SCAN": -7.02, "RPBE": -6.84, "PBEsol": -6.44}, "initial-state_part_in_r²SCAN_eV": -2.9, "final-state_part_in_r²SCAN_eV": -4.12}], "in_r²SCAN": {"bader_charge_without_and_with_the_hole_e": [-0.27, -0.59], "species'_gain_of_bader_electrons_with_the_hole": 1.32, "correction_for_the_hole's_images_already_included_eV": 0.0}}, {"line": "Cl 2p3/2", "atom": "Cl2", "which_is": "Cl, bonded to 3 Co of the surface", "atoms_like_it_with_itself": 3, "bond_lengths_ang": {"surface Co": [2.32, 2.33, 2.34]}, "height_over_the_clean_face's_outermost_heavy_atom_ang": 1.9, "binding_energy_eV": {"r²SCAN": 198.58, "RPBE": 198.6, "PBEsol": 198.64}, "shifts": [{"from": "free PCl3's Cl bonded to P", "eV": {"r²SCAN": -2.8, "RPBE": -2.91, "PBEsol": -2.64}, "initial-state_part_in_r²SCAN_eV": 0.11, "final-state_part_in_r²SCAN_eV": -2.91}], "in_r²SCAN": {"bader_charge_without_and_with_the_hole_e": [-0.53, -0.04], "species'_gain_of_bader_electrons_with_the_hole": 0.6, "range_of_the_like_atoms'_initial-state_shifts_from_this_one_eV": [-0.06, 0.0], "correction_for_the_hole's_images_already_included_eV": -0.01}}, {"line": "Co 2p3/2", "atom": "Co3", "which_is": "surface Co bonded to 9 Co, and to P of the species", "atoms_like_it_with_itself": 3, "bond_lengths_ang": {"Co": "2.38 to 2.59", "species P": [2.17]}, "height_over_the_clean_face's_outermost_heavy_atom_ang": 0.0, "doubt": "The atom has a moment, so its measured line is split by the hole's spin, and this is only about the mean of those parts.", "binding_energy_eV": {"r²SCAN": 778.34, "RPBE": 778.23, "PBEsol": 778.27}, "shifts": [{"from": "the substrate's own line", "eV": {"r²SCAN": -0.07, "RPBE": -0.06, "PBEsol": -0.08}, "initial-state_part_in_r²SCAN_eV": -0.04, "final-state_part_in_r²SCAN_eV": -0.03}], "in_r²SCAN": {"bader_charge_without_and_with_the_hole_e": [0.0, -0.11], "moment_without_and_with_the_hole_muB": [1.64, 0.32], "correction_for_the_hole's_images_already_included_eV": 0.0}}, {"line": "Co 2p3/2", "atom": "Co4", "which_is": "surface Co bonded to 9 Co, and to Cl of the species", "atoms_like_it_with_itself": 9, "bond_lengths_ang": {"Co": "2.42 to 2.50", "species Cl": [2.32]}, "height_over_the_clean_face's_outermost_heavy_atom_ang": 0.1, "doubt": "The atom has a moment, so its measured line is split by the hole's spin, and this is only about the mean of those parts.", "binding_energy_eV": {"r²SCAN": 778.27, "RPBE": 778.1, "PBEsol": 778.15}, "shifts": [{"from": "the substrate's own line", "eV": {"r²SCAN": -0.14, "RPBE": -0.19, "PBEsol": -0.2}, "initial-state_part_in_r²SCAN_eV": -0.16, "final-state_part_in_r²SCAN_eV": 0.02}], "in_r²SCAN": {"bader_charge_without_and_with_the_hole_e": [0.13, 0.01], "moment_without_and_with_the_hole_muB": [1.84, 0.52], "range_of_the_like_atoms'_initial-state_shifts_from_this_one_eV": [-0.04, 0.06], "correction_for_the_hole's_images_already_included_eV": 0.0}}], "agreement_of_the_functionals": {"shifts_whose_sign_they_agree_on": 3, "shifts_whose_sign_they_disagree_on": 0, "other_shifts_within_0.1_eV_of_zero_in_one_or_more": 1, "their_mean_span": "0.23 eV, or 9% of the shifts' mean size"}, "clean_face's_top_atoms'_binding_energies_in_r²SCAN_eV": ["Co bonded to 9 Co, 0.0 Å deep: 778.28", "Co bonded to 12 Co, 1.9 Å deep: 778.47"], "structure": {"about": "In Å, with z along the outward normal. The atoms with lines are numbered, and the rest of the species and the slab's nearest atoms follow.", "cell_ang": [[9.853, 0.0, 0.0], [-4.927, 8.533, 0.0], [0.0, 0.0, 18.0]], "atoms": ["P1 0.00 0.00 0.00", "Cl2 1.21 6.20 0.21", "Co3 -1.28 0.51 -1.68", "Co4 0.00 6.95 -1.62", "Cl -4.94 4.10 0.22", "Cl -1.29 3.48 0.21", "Co 1.31 0.54 -1.64", "Co 0.02 -1.57 -1.61", "Co -1.27 4.83 -1.65", "Co -6.13 4.78 -1.65", "Co 1.27 4.80 -1.64", "Co -4.93 2.66 -1.61", "Co 2.47 6.95 -1.62", "Co -2.46 2.62 -1.64", "Co -3.70 4.83 -1.65", "Co 0.05 2.63 -1.55", "Co -1.22 -0.90 -3.60", "Co -2.46 1.26 -3.64", "Co 0.00 1.25 -3.58", "Co 0.00 5.52 -3.57", "Co -3.69 0.57 -1.73", "Co 1.24 7.64 -3.60", "Co -1.21 9.06 -1.71", "Co -1.21 7.64 -3.63", "Co -2.45 6.94 -1.72", "Co -1.22 3.38 -3.58", "Co -3.70 7.65 -3.61", "Co 2.47 5.51 -3.59", "Co 2.45 2.65 -1.73", "Co -4.93 1.26 -3.62"]}, "run_times": ["the ground state of a slab in VASP, in PBEsol and then RPBE and then r²SCAN (68 atoms): 3,071 s on 16 vCPUs (Intel Xeon).", "a core hole of a slab in VASP, in PBEsol and then RPBE and then r²SCAN, 4 runs (68 atoms): 3,561 to 7,864 s each on 16 vCPUs (AMD EPYC, Intel Xeon)."]}